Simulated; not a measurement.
{"formula": "C26H32Cl2MnN4O2", "space_group": "P-1", "property": "magnetocrystalline anisotropy and orbital moments", "method": {"name": "r²SCAN with spin–orbit coupling, in the projected form, by second variation", "program": "dft", "known_error": "On insulators with first-row d³ or high-spin d⁵ ions in our tests, it missed the measured anisotropy by up to 0.35 meV per magnetic atom. On eight of those in the DFT code, second variation missed by up to 0.13 meV, which was half of that crystal's measured value, and gave the wrong sign for one with a tiny anisotropy. r²SCAN has no unique form for spins that can tilt. On 60 random magnets with small cells, in the DFT code but with older PAW data and coarser k-meshes, the spin–orbit part in its multicollinear form, which we trust less, differed from the projected form's by a median of 21%, and had the other sign for 6. In the projected form, second variation came within 10% of self-consistent runs for 56 of the 58 of those that had both."}, "notes": ["These values belong to the calculated collinear order, which may well not be the real one, and another order would have others.", "The anisotropy is for 0 K, and includes the dipolar energy. We haven't tested the orbital moments against measurements.", "The remaining notes are on the crystal's structure and ground state.", "Without a U, the gap in r²SCAN+rVV10 of a compound with moments on an open d shell can be several times too narrow.", "r²SCAN+rVV10 can choose the wrong magnetic order, or give one to a crystal that really has none."], "caution": "Some of these results are doubtful; see the notes after them.", "values": {"anisotropy_constant_MJ_per_m3": 0.0073, "anisotropy_energy_meV_per_magnetic_atom": 0.027, "easy_axis": "[1 0.09 0.26]", "hard_axis": "[1 0.21 −0.78]", "direction_is_clear_of_the_known_error": false, "spin_magnetisation_T": 0.1, "orbital_moments_μB": {"spins along [1 0.09 0.26]": {"Mn": 0.004}, "spins along [0.02 1 0.26]": {"Mn": 0.003}}}, "structure": {"cell": {"a": 5.495, "b": 9.369, "c": 12.37, "alpha": 105.2, "beta": 91.65, "gamma": 100.6}, "sites": [["N", "2i", 0.1463, 0.7885, 0.0037], ["N", "2i", 0.1829, 0.281, 0.3163], ["H", "2i", -0.0007, 0.2367, 0.3143], ["H", "2i", 0.0422, 0.1041, 0.4495], ["H", "2i", 0.0943, 0.783, 0.081], ["H", "2i", 0.0666, 0.8346, 0.3464], ["H", "2i", 0.0945, 0.6083, 0.46], ["H", "2i", 0.2071, 0.3885, 0.31], ["H", "2i", 0.2334, 0.3969, 0.7042], ["H", "2i", 0.268, 0.1764, 0.1922], ["H", "2i", 0.3355, 0.8148, 0.009], ["H", "2i", 0.304, 0.3799, 0.0118], ["H", "2i", 0.3046, 0.0742, 0.6063], ["H", "2i", 0.3387, 0.8591, 0.2761], ["H", "2i", 0.3905, 0.6469, 0.84], ["H", "2i", 0.3522, 0.5794, 0.6161], ["H", "2i", 0.447, 0.068, 0.1354], ["H", "2i", 0.4631, 0.628, 0.1496], ["Mn", "1a", 0, 0, 0], ["C", "2i", 0.0536, 0.6487, 0.9225], ["C", "2i", 0.1131, 0.4471, 0.765], ["C", "2i", 0.1266, 0.6326, 0.233], ["C", "2i", 0.2024, 0.5871, 0.841], ["C", "2i", 0.1881, 0.4284, 0.0754], ["C", "2i", 0.2326, 0.1658, 0.469], ["C", "2i", 0.2241, 0.7831, 0.3167], ["C", "2i", 0.2762, 0.5671, 0.1525], ["C", "2i", 0.2839, 0.6723, 0.4794], ["C", "2i", 0.327, 0.2647, 0.4066], ["C", "2i", 0.3792, 0.1498, 0.5569], ["C", "2i", 0.3783, 0.7687, 0.4149], ["C", "2i", 0.4276, 0.6561, 0.5678], ["O", "2i", 0.3161, 0.1192, 0.1182], ["Cl", "2i", 0.2588, 0.0409, 0.8401]], "relaxed_in": "r²SCAN+rVV10", "starting_structure": "a measured one from the Crystallography Open Database"}, "ground_state": {"method": "r²SCAN+rVV10", "program": "dft", "energy_above_hull_meV_per_atom": 123, "magnetic_order": "ferromagnetic", "kind_of_order_is_decided_in_this_method": false}, "notes_on_the_results": {"notes": ["Spin–orbit coupling is added to the collinear state by second variation. In r²SCAN the spin moments within atomic spheres are Mn 4.21 μB. Without spin–orbit coupling, and on a rough k-mesh, the gap is about 2.8 eV.", "The easiest direction comes out as [1 0.09 0.26]. Spins along [0.02 1 0.26] cost 0.0272 meV per magnetic atom more, and along [1 0.21 −0.78], the hardest, 0.1309. The barrier between the first two is K = 0.0073 MJ/m³. K is less than semilocal functionals usually miss by in an insulator, so which direction is easier isn't settled.", "In meV per magnetic atom, the energy along [0.02 1 0.26] less that along [1 0.09 0.26] is made of +0.0096 from spin–orbit coupling in second variation and +0.0177 from the dipolar fields between the atoms (without a sample's shape). Half the change in each element's spin–orbit energy is N +0.0010, H +0.0000, Mn +0.0120, C −0.0001, O −0.0046, Cl +0.0016. That splits what two elements cause together equally between them, and would add up to the first part if second order were exact.", "Orbital moments are means over a site's atoms, projected on orthogonalised (Löwdin) atomic orbitals, in second variation, and positive where parallel to the atom's spin.", "The anisotropy field 2|K|/M would be 0.188 T and the hardness 0.99, but no field, magnetic hardness or energy product is given as a value, since K's sign isn't settled.", "The dipolar part is summed over the spin density of the run without spin–orbit coupling. It leaves out each atom's field on itself, taking an atom to be all the points that lie nearest to it. With touching spheres as the atoms, it would be +0.0108 meV per magnetic atom, in place of +0.0177.", "In its projected form, r²SCAN sees the spin density only along the direction that is being tested, so a tilt of the spins away from that direction has no exchange field.", "The finest k-mesh has 160 points, with a smearing of 0.05 eV. The directions are compared by their free energies at that smearing. The PAW data and the cutoff, of 594 eV, are the defaults of the DFT code.", "The remaining notes are on the crystal's structure and ground state.", "Its volume ends 7% smaller than in the measured structure from which it began. The calculation leaves out thermal and zero-point expansion.", "The magnetic order is undecided, since the lowest states are too close to rank with confidence."]}, "run_times": {"this_property": ["r²SCAN single point (67 atoms, 20 k-points, spin-polarised): 67 s on 8 vCPUs (Intel Xeon).", "NumPy and SciPy, dipolar sum over the spin density: 2.6 min on 8 vCPUs (Intel Xeon).", "r²SCAN single point with force-theorem magnetic anisotropy, continued from the converged state, 2 runs (67 atoms, 20 k-points, spin-polarised): 4.1 min and 16 min (160-point k-mesh for the non-self-consistent bands) on 8 vCPUs (Intel Xeon).", "Together these used 3.2 vCPU-hours."]}}